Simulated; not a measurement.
{"material": "amorphous Hf₇₄Si₁₈Al₈ oxide", "family": "amorphous high-κ oxides", "design": {"base": "Hf", "second": "Al", "second_percent": 8, "third": "Si", "third_percent": 18, "fourth": null, "fourth_percent": 0, "nitrogen": 0}, "nominal_atomic_percent": {"Al": 2.7, "Hf": 25.0, "O": 66.22, "Si": 6.08}, "method": "The learned potential PET-MAD-S 1.6 cooled 6 melts of about 99 atoms (starting temperature 4200 to 4400 K) at 93 to 97 K/ps, with its pressure corrected to DFT's, to 45% of their starting temperature, and then to 300 K in a few ps. r²SCAN+rVV10 then relaxed each glass's atoms and volume at 0 K. Springs kept the hot anions from pairing. So fast a quench leaves more disorder than a real glass has, and the composition may really crystallise or unmix. VASP then calculated the cells in r²SCAN+rVV10 at one k-point, without spin. A cell counts as relaxed if no force is over 0.15 eV/Å. A learned potential proposes how the ions follow a strain or a field, and directions in which it slides are pinned. That can leave one cell's modulus a fifth too high. The moduli are Voigt's averages, an upper bound. Neighbours are counted within 1.32 times the cation's usual distance to its three nearest anions, and their means are over the cations. The mean bond length averages each kind of bond's median. The formation energy is from the elements' crystals and molecules, whose runs had their own cutoff and k-meshes, with no correction. The electrons' responses are plain r²SCAN's. The spectrum is of independent electrons on a finer mesh, with the empty bands raised by HSE06's shift. Tauc's line is fitted where α is 30,000 to 200,000 per cm, and no gap is given where it ends well below the cells' lowest transitions. The index is at 633 nm, from ε∞ in a finite field, with that spectrum's dispersion.", "check_against_measurements": {"summary": "Against measurements on dense films and bulk glasses of oxides and oxynitrides, this method's mean error, and its root-mean-square error in a change, were: density 1% low and 5% (45 cases); Young's modulus 18% low and 21% (29 cases); index 1% high and 3% (34 cases); dielectric constant κ 3% low and 37% (76 cases); Tauc gap 13% low and 23% (31 cases, and 1 with no value). Over amorphous materials of all sorts, they were 1% high and 2% for 50 bond lengths, and 1% high and 13% for 53 coordination numbers. No formation energy or thermal conductivity was compared.", "properties": {"density": {"bar": "met", "least_change_taken_as_resolved": "12%"}, "Young's modulus": {"bar": "missed, with an error in a change of 21% (23% among films), against a bar of 11% and 64% for predicting no change", "least_change_taken_as_resolved": "26%"}, "refractive index": {"bar": "missed, with an error in a change of 4.1% among films, against a bar of 3.5% and 19% for predicting no change", "least_change_taken_as_resolved": "7%"}, "dielectric constant κ": {"bar": "missed, with an error in a change of 37% (45% among films), against a bar of 15% and 90% for predicting no change", "least_change_taken_as_resolved": "57%"}, "Tauc gap": {"bar": "missed, with an error in a change of 23%, against a bar of 9% and 39% for predicting no change", "least_change_taken_as_resolved": "26%"}, "mean bond length": {"bar": "missed, with an error in a change of 2.7% among films, against a bar of 2% and 22% for predicting no change", "least_change_taken_as_resolved": "4%"}, "mean coordination number": {"bar": "missed, with an error in a change of 13% (15% among films), against a bar of 10% and 69% for predicting no change", "least_change_taken_as_resolved": "17%"}}}, "density_g_per_cm3": {"mean": 7.461, "standard_error": 0.074, "cells": 6}, "youngs_modulus_gpa": {"mean": 125.599, "standard_error": 10.26, "cells": 6}, "refractive_index": {"mean": 1.93, "standard_error": 0.008, "cells": 4}, "static_dielectric_constant": {"mean": 13.294, "standard_error": 0.151, "cells": 4}, "tauc_gap_ev": {"mean": 5.853, "standard_error": 0.045, "cells": 4}, "mean_coordination": {"mean": 5.701, "standard_error": 0.068, "cells": 6}, "mean_bond_length_angstrom": {"mean": 2.018, "standard_error": 0.004, "cells": 6}, "formation_energy_ev_per_atom": {"mean": -3.525, "standard_error": 0.007, "cells": 6}, "reuss_lower_bound_on_youngs_modulus_gpa": 108.726, "neighbours": {"Al": {"O": {"number": 4.75, "median_distance_angstrom": 1.826}}, "Hf": {"O": {"number": 6.174, "median_distance_angstrom": 2.095}}, "O": {"Al": {"number": 0.193, "median_distance_angstrom": 1.826}, "Hf": {"number": 2.335, "median_distance_angstrom": 2.095}, "Si": {"number": 0.381, "median_distance_angstrom": 1.639}}, "Si": {"O": {"number": 4.167, "median_distance_angstrom": 1.639}}}, "spectrum": {"note": "Near and below the gap it includes the defect states that so fast a quench leaves.", "photon_energy_ev": [4.9, 5.4, 5.9, 6.4, 6.9, 7.4, 7.9, 8.4, 8.9], "epsilon_2": [0.0, 0.0, 0.043, 0.393, 1.363, 2.757, 3.901, 4.389, 4.368]}, "notes_on_the_results": {"remarks": ["HSE06's highest filled and lowest empty levels at Γ, which may be a defect's, lie 5.71, 5.76, 5.81, 5.83 eV apart in the cells. It puts the six levels on each side of the gap 1.13 eV further apart, on average, than r²SCAN does.", "Tauc's line is fitted to the cells' mean r²SCAN spectrum of independent electrons, raised by that much, where α is 30,000 to 200,000 cm⁻¹. α first reaches 10,000 cm⁻¹ at 6.00 eV and 100,000 cm⁻¹ at 6.65 eV.", "The cells' own indices are 1.947, 1.923, 1.937, 1.912, and those cells' mean density is 7.490 g/cm³."]}, "run_times": ["melt and quench on the learned potential PET-MAD-S 1.6 (with VASP's single points, to correct its pressure), 6 runs (98 to 103 atoms): 6,928 to 7,610 s each on 4 vCPUs (AMD EPYC).", "r²SCAN+rVV10 relaxation in VASP, 6 runs (98 to 103 atoms): 454 to 2,482 s each on 16 vCPUs (AMD EPYC, Intel Xeon).", "r²SCAN response to a field in VASP, 4 runs (98 to 103 atoms): 1,617 to 3,099 s each on 16 vCPUs (AMD EPYC).", "r²SCAN+rVV10 force constants in VASP, 4 runs (98 to 103 atoms): 480 to 973 s each on 16 vCPUs (AMD EPYC, Intel Xeon).", "r²SCAN+rVV10 elastic constants in VASP, 6 runs (98 to 103 atoms): 781 to 1,352 s each on 16 vCPUs (AMD EPYC, Intel Xeon).", "HSE06 levels in VASP, 4 runs (98 to 103 atoms): 159 to 399 s each on 16 vCPUs (AMD EPYC, Intel Xeon).", "r²SCAN optical spectrum in VASP, 4 runs (98 to 103 atoms): 431 to 755 s each on 16 vCPUs (AMD EPYC, Intel Xeon)."]}